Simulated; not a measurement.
{"formula": "InRhPuO6", "space_group": "P-31c", "property": "relaxed structure and formation energy", "method": {"name": "r²SCAN", "program": "dft", "known_error": "On compounds of Pa to Cm in our tests, with or without rVV10, it missed over 50 measured formation enthalpies by 0.07 to 0.08 eV per atom and 147 volumes by 2.2% on average."}, "notes": ["A learned potential took the relaxation's first steps, and DFT finished it. No distortion of lower symmetry was looked for, except any that an order of spins or orbitals brings, so the crystal may be unstable against one.", "The values with spin–orbit coupling rest on a further run, with no atom moved and the spins started along c. All the others leave it out. With Pa to Cm we haven't tested the coupling's effect on the formation energy against measurement, and it can differ much between functionals and between programs.", "The hull is built from a list of measured and predicted phases of these elements, in the same method. Most of those were relaxed by a learned potential and then loosely by DFT, which in a few left the potential's cell as it was.", "In our tests the cohesive energies of 22 transition metals missed by 0.4 eV per atom on average, and a compound carries its elements' errors in proportion.", "In our tests the cohesive energies of Th to Cm missed by up to 1 eV per atom.", "The density takes Pu's mass number as 244.", "Our list of phases has no other structure of this formula, so none was compared.", "A partly filled 5f shell has several states in r²SCAN, and a calculation can end in one that is up to 0.1 eV per atom above the lowest, with another gap and another ranking of the magnetic orders.", "The moments on plutonium are the spins alone, without the orbital moment, which opposes the spin and is usually as large or larger. The real moments on plutonium, and their order, may be quite different, or they may vanish.", "Plutonium has no stable isotope, so this crystal is radioactive.", "With spin–orbit coupling a gap in r²SCAN is usually too narrow, so it needn't be nearer the real one than the gap without.", "r²SCAN can choose the wrong magnetic order, or give one to a crystal that really has none."], "caution": "Some of these results are doubtful; see the notes after them.", "values": {"formation_energy_eV_per_atom": -1.929, "energy_above_hull_meV_per_atom": 99, "cohesive_energy_eV_per_atom": 5.05, "band_gap_eV": 0.53, "gap_is_direct": false, "least_direct_gap_eV": 0.58, "density_g_per_cm3": 8.3, "volume_Å3_per_atom": 12.4, "magnetic_order": "antiferromagnetic", "kind_of_order_is_decided_in_this_method": false, "net_moment_μB_per_formula_unit": 0.0, "formation_energy_with_spin_orbit_eV_per_atom": -1.973, "band_gap_with_spin_orbit_eV": 0.43, "dimensions_of_bonding": 3, "is_polar": false, "nearest_neighbours_Å": {"Rh–O": 2.02, "Pu–O": 2.09, "In–O": 2.18}, "neighbours": {"In": "6 O at 2.18 Å [InO₆ octahedron]", "Rh": "6 O at 2.02 Å [RhO₆ octahedron]", "Pu": "6 O at 2.09 Å [PuO₆ octahedron, angles 84 to 93°]", "O": "1 Rh at 2.02 Å, 1 Pu at 2.09 Å and 1 In at 2.18 Å"}, "shortest_distances_of_other_pairs_Å": {"Rh–Pu": 3.01, "In–Rh": 3.83, "In–Pu": 3.83}, "lowest_mixture_of_other_formulas": [{"formula": "PuO2", "space_group": "Fm-3m", "share_of_atoms": 0.333, "formation_energy_eV_per_atom": -3.581, "structure_is_from": "the Materials Project"}, {"formula": "RhO2", "space_group": "P4_2/mnm", "share_of_atoms": 0.333, "formation_energy_eV_per_atom": -0.956, "structure_is_from": "the Materials Project"}, {"formula": "In2O3", "space_group": "Ia-3", "share_of_atoms": 0.278, "formation_energy_eV_per_atom": -1.851, "structure_is_from": "the Materials Project"}, {"formula": "O2", "space_group": "C2/m", "share_of_atoms": 0.056, "formation_energy_eV_per_atom": -0.028, "structure_is_from": "the Materials Project"}], "energy_above_that_mixture_meV_per_atom": 99}, "structure": {"cell": {"a": 5.211, "c": 9.488}, "sites": [["In", "2b", 0, 0, 0], ["Rh", "2c", "1/3", "2/3", 0.25], ["Pu", "2d", "2/3", "1/3", 0.25], ["O", "12i", 0.0109, 0.3491, 0.1306]], "relaxed_in": "r²SCAN", "before_relaxation": {"source": "a calculated one from the Alexandria database", "space_group": "P-31c", "cell": {"a": 5.242, "c": 9.707}, "sites": [["In", "2b", 0, 0, 0], ["Rh", "2c", "1/3", "2/3", 0.25], ["Pu", "2d", "2/3", "1/3", 0.25], ["O", "12i", 0.0085, 0.3472, 0.1314]]}}, "notes_on_the_results": {"notes": ["Through its 6 O, In shares corners with 6 Rh and 6 Pu. Through its 6 O, Rh shares edges with 3 Pu, and corners with 6 In. Through its 6 O, Pu shares edges with 3 Rh, and corners with 6 In.", "The formation energy is relative to tetragonal In, fcc Rh, distorted δ-Pu (not its usual form, antiferromagnetic in r²SCAN, unlike the real metal) and O₂ molecules.", "The magnetic order is undecided, since the states that were compared may fill their orbitals differently.", "The band gap is indirect, from A to M. The least direct gap lies at A. r²SCAN puts the filled 5f levels of plutonium too high and the empty ones too low, so the real gap may be much wider than r²SCAN's, as it was by 1.5 to 2 eV in our tests of three dioxides.", "Spin–orbit coupling changes the gap by at most a third, and on average narrows the direct gaps by under a third of the least one, so the bands are taken not to be inverted by it.", "A run with spin–orbit coupling can settle in several states, so it was started both afresh and from the saved density of a run without the coupling. The start from the density gives the values with the coupling, since it ended 93 meV per Pu atom below the fresh start, which had a gap of 0.11 eV. A further start, from very small moments on Pu, ended no lower. These starts can't rule out a still lower state. Each run that read the density was on the DFT code, and its time includes a repeat of the run that saved it."]}, "run_times": {"relaxation_and_ground_state": ["The learned potential PET-OMat, first guess at the structure, which DFT may not use (18 atoms): 13 s on 4 vCPUs (AMD EPYC).", "r²SCAN single point, 4 runs (18 atoms): from 9 s (150 k-points, light settings) to 65 s (48 k-points, spin-polarised) on 4 vCPUs, summing to 2.3 min.", "r²SCAN single point, 23 runs (spin-polarised): from 13 s (36 atoms, 75 k-points, light settings) to 4.6 min (18 atoms, 600 k-points) on 16 vCPUs, summing to 31 min.", "r²SCAN relaxation, 7 runs (18 atoms, spin-polarised): from 32 s to 3.4 min (both of those: 196 k-points, 5 steps) on 16 vCPUs, summing to 11 min.", "r²SCAN single point with band energies, 3 runs (18 atoms, 196 k-points, spin-polarised): from 25 s (bands at 9 k-points) to 91 s (bands at 73 k-points) on 16 vCPUs (AMD EPYC), summing to 2.4 min.", "r²SCAN single point with band energies, 2 runs (18 atoms, 75 k-points, bands at 10 k-points, spin-polarised): 43 s to 2.2 min each on 4 vCPUs (AMD EPYC).", "r²SCAN+SOC single point with band energies, 5 runs (18 atoms, 75 k-points): from 81 s (bands at 10 k-points) to 14 min (with a search for the band edges over many further k-points) on 16 vCPUs, summing to 31 min.", "Together these used 21 vCPU-hours."]}}